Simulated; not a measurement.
{"formula": "C11H12N2O2", "space_group": "P-1", "property": "relaxed structure and formation energy", "method": {"name": "r²SCAN+rVV10", "program": "dft", "known_error": "On molecular and organic crystals with hydrogen in our tests, none with a Hubbard U, it put 14 formation energies 0.1 eV per atom below their measured enthalpies, and made volumes 5% too small, on average. Its competing phases and elements may have used any of our builds. Put on one zero, their energies agreed within 0.13 meV per atom in nine of ten, but about one magnetic run in fifty ended in another state."}, "notes": ["The hull is built from a list of measured and predicted phases of these elements, in the same method. Most of those were relaxed by a learned potential and then loosely by DFT, which in a few left the potential's cell as it was.", "The formation energy leaves out zero-point energy, which matters with so much hydrogen, and in our tests those of compounds rich in N–H bonds lay 0.06 to 0.19 eV per atom below their measured enthalpies.", "The cohesive energy is relative to free atoms, and not to free molecules.", "An organic compound can lie far above the hull and still keep, since its bonds change only over high barriers.", "The groups are judged by their atoms' distances, and leave out bonds to metals.", "A label such as C1 counts that element's sites, in the structure's order.", "The formation energy is relative to graphite, H₂ molecules, O₂ molecules and N₂ molecules.", "Our list of phases has no other structure of this formula, so none was compared.", "In a crystal of molecules, the gap in r²SCAN+rVV10 was typically 35 to 45% narrower than by G₀W₀ in our tests."], "values": {"formation_energy_eV_per_atom": -0.228, "energy_above_hull_meV_per_atom": 145, "cohesive_energy_eV_per_atom": 4.97, "band_gap_eV": 3.57, "gap_is_direct": false, "least_direct_gap_eV": 3.61, "density_g_per_cm3": 1.46, "volume_Å3_per_atom": 8.6, "magnetic_order": "none", "covalent_groups_of_non_metals_per_formula_unit": {"C11H12N2O2": 1}, "dimensions_of_bonding": 0, "is_polar": false, "nearest_neighbours_Å": {"H–N": 1.03, "C–H": 1.08, "C–O": 1.24, "C–N": 1.34, "C–C": 1.38}, "neighbours": {"C1, C3, C6 and C7": "1 H at 1.08 Å and 2 C at 1.38 to 1.40 Å (C–C–C 119 to 121°)", "C2 and C11": "3 H at 1.09 Å and 1 C at 1.52 to 1.53 Å", "C4": "3 C (2 at 1.40 and 1 at 1.48 Å)", "C5": "2 C at 1.40 Å and 1 N at 1.40 Å", "C8 and C10": "1 O at 1.24 Å, 1 N at 1.34 to 1.35 Å and 1 C at 1.48 to 1.53 Å", "C9": "1 N at 1.47 Å and 3 C (1 at 1.52 and 2 at 1.53 Å)", "H1, H2, H3, H4, H5, H6, H7, H8, H10 and H11": "1 C at 1.08 to 1.09 Å", "H9 and H12": "1 N at 1.03 Å, facing 1 O at 1.78 to 1.82 Å (N–H···O 175 to 176°)", "O1 and O2": "1 C at 1.24 Å", "N1 and N2": "1 H at 1.03 Å and 2 C at 1.34 to 1.47 Å (C–N–C 128 to 130°)"}, "lowest_mixture_of_other_formulas": [{"formula": "NH3·H2O", "space_group": "Pbca", "share_of_atoms": 0.518, "formation_energy_eV_per_atom": -0.675}, {"formula": "C", "share_of_atoms": 0.389}, {"formula": "CH4", "space_group": "I-43m", "share_of_atoms": 0.093, "formation_energy_eV_per_atom": -0.258, "structure_is_from": "the Materials Project"}], "energy_above_that_mixture_meV_per_atom": 145}, "structure": {"cell": {"a": 5.756, "b": 7.845, "c": 10.973, "alpha": 71.1, "beta": 86.78, "gamma": 82.37}, "sites": [["C", "2i", 0.0166, 0.0521, 0.1593], ["C", "2i", 0.0167, 0.4698, 0.8054], ["C", "2i", 0.0779, 0.839, 0.4141], ["C", "2i", 0.0985, 0.1912, 0.6564], ["C", "2i", 0.1282, 0.0836, 0.7859], ["C", "2i", 0.1935, 0.077, 0.2301], ["C", "2i", 0.2256, 0.9697, 0.3582], ["C", "2i", 0.2533, 0.3298, 0.587], ["C", "2i", 0.2803, 0.4315, 0.7816], ["C", "2i", 0.3822, 0.248, 0.874], ["C", "2i", 0.4003, 0.5831, 0.7993], ["H", "2i", 0.0124, 0.8632, 0.9399], ["H", "2i", -0.011, 0.498, 0.8967], ["H", "2i", 0.0529, 0.41, 0.272], ["H", "2i", 0.0828, 0.6403, 0.1909], ["H", "2i", 0.0957, 0.7562, 0.5142], ["H", "2i", 0.3068, 0.1803, 0.1847], ["H", "2i", 0.3625, 0.99, 0.4141], ["H", "2i", 0.3234, 0.7128, 0.7334], ["H", "2i", 0.3622, -0.0214, 0.9355], ["H", "2i", 0.3767, 0.5866, 0.8977], ["H", "2i", 0.4133, 0.4351, 0.2221], ["H", "2i", 0.4647, 0.5077, 0.6024], ["O", "2i", 0.3042, 0.3528, 0.4716], ["O", "2i", 0.4691, 0.7647, 0.0456], ["N", "2i", 0.3021, 0.0981, 0.8653], ["N", "2i", 0.338, 0.4282, 0.6505]], "relaxed_in": "r²SCAN+rVV10", "before_relaxation": {"source": "a measured one from the Crystallography Open Database", "space_group": "P-1", "cell": {"a": 5.921, "b": 8.057, "c": 11.136, "alpha": 70.92, "beta": 87.63, "gamma": 83.82}, "sites": [["C", "2i", 0.0095, 0.0477, 0.1649], ["C", "2i", 0.0354, 0.4603, 0.8069], ["C", "2i", 0.0668, 0.8372, 0.4128], ["C", "2i", 0.1064, 0.1912, 0.6569], ["C", "2i", 0.1343, 0.0845, 0.7833], ["C", "2i", 0.1805, 0.0715, 0.2354], ["C", "2i", 0.2109, 0.9668, 0.3592], ["C", "2i", 0.2596, 0.3283, 0.5904], ["C", "2i", 0.2899, 0.4244, 0.7832], ["C", "2i", 0.3842, 0.2443, 0.8742], ["C", "2i", 0.4142, 0.5712, 0.8021], ["H", "2i", 0.0107, 0.8792, 0.9188], ["H", "2i", 0.0133, 0.4789, 0.8877], ["H", "2i", 0.0257, 0.4363, 0.2591], ["H", "2i", 0.0409, 0.639, 0.193], ["H", "2i", 0.0861, 0.7674, 0.4974], ["H", "2i", 0.2762, 0.1592, 0.1989], ["H", "2i", 0.3272, 0.9825, 0.4069], ["H", "2i", 0.3569, 0.6829, 0.7433], ["H", "2i", 0.3696, 0.001, 0.9114], ["H", "2i", 0.3898, 0.573, 0.8874], ["H", "2i", 0.4261, 0.4505, 0.2126], ["H", "2i", 0.4381, 0.4947, 0.6121], ["O", "2i", 0.3086, 0.3517, 0.4767], ["O", "2i", 0.4729, 0.768, 0.0459], ["N", "2i", 0.3056, 0.0996, 0.8628], ["N", "2i", 0.3417, 0.4238, 0.6533]]}}, "measured": ["Measured at 298 K: a = 5.921 Å, b = 8.057 Å, c = 11.136 Å, α = 70.92°, β = 87.63° and γ = 83.82° (Gordon-Wylie et al., Crystal Growth & Design, 2004; COD 4505428). The relaxed volume is 6.9% smaller. In the measured cell, the relaxed fractional coordinates put every atom but H within 0.13 Å of its measured place, and every H within 0.29 Å. A measured place of H is often rough, above all where it was found with X-rays, which hardly see H and put it too near the atom that it is bonded to."], "notes_on_the_results": {"notes": ["DFT reaches this structure both by itself and after a learned potential has taken the relaxation's first steps. No distortion of lower symmetry was looked for, except any that an order of spins or orbitals brings, so the crystal may be unstable against one.", "Its volume ends 7% smaller than in the measured structure from which it began. The calculation leaves out thermal and zero-point expansion.", "The strongest bonds, judged by their lengths, form separate C₁₁H₁₂O₂N₂ groups, and the shortest contact between those is H–O at 1.78 Å. Between atoms other than H it is O–N at 2.81 Å.", "No moments survive from a start with parallel spins.", "The band gap is indirect, from the zone-boundary point k = (0.5, 0.5, 0.5) to the zone-boundary point k = (0.5, 0, 0). The least direct gap lies at a point near k = (0.5, 0.13, 0.3). Here k is in the reciprocal axes of the conventional cell."]}, "run_times": {"relaxation_and_ground_state": ["The learned potential PET-MAD, first guess at the structure, which DFT may not use (54 atoms): 47 s on 4 vCPUs (AMD EPYC).", "r²SCAN+rVV10 single point, 2 runs (54 atoms, 24 k-points, spin-polarised): 14 to 16 s each on 16 vCPUs.", "r²SCAN+rVV10 relaxation, 4 runs (54 atoms): from 11 s (18 k-points, 6 steps) to 41 s (24 k-points, 13 steps) on 16 vCPUs, summing to 1.8 min.", "r²SCAN+rVV10 single point with band energies, 2 runs (54 atoms, 24 k-points): 18 s (bands at 58 k-points) and 33 s (bands at 110 k-points) on 16 vCPUs (Intel Xeon).", "Together these used 54 vCPU-minutes."]}}